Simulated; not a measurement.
{"formula": "SrCaCuSi3", "space_group": "Fmmm", "property": "relaxed structure and formation energy", "method": {"name": "r²SCAN", "program": "dft", "known_error": "On alloys and other crystals with few anions or none in our tests, it missed measured formation enthalpies by 0.05 eV per atom and volumes by 1.5% on average. Its competing phases and elements may have used one too. Put on one zero, their energies agreed within 0.13 meV per atom in nine of ten, but about one magnetic run in fifty ended in another state."}, "notes": ["A learned potential took the relaxation's first steps, and DFT finished it. No distortion of lower symmetry was looked for, except any that an order of spins or orbitals brings, so the crystal may be unstable against one.", "The hull is built from a list of measured and predicted phases of these elements, in the same method. Most of those were relaxed by a learned potential and then loosely by DFT, which in a few left the potential's cell as it was.", "In our tests the cohesive energies of 22 transition metals missed by 0.4 eV per atom on average, and a compound carries its elements' errors in proportion.", "The states at the Fermi level are averaged over about 0.1 eV.", "A label such as Si1 counts that element's sites, in the structure's order.", "The formation energy is relative to fcc Sr (ferromagnetic in r²SCAN, unlike the real metal; the moments lower that metal by about 8 meV per Sr atom), fcc Ca, fcc Cu and diamond Si.", "Our list of phases has no other structure of this formula, so none was compared."], "values": {"formation_energy_eV_per_atom": -0.555, "energy_above_hull_meV_per_atom": 4, "cohesive_energy_eV_per_atom": 4.18, "band_gap_eV": 0.0, "states_at_fermi_level_per_eV_per_atom": 0.14, "unenhanced_sommerfeld_coefficient_mJ_per_K2_per_mol_of_atoms": 0.32, "density_g_per_cm3": 3.56, "volume_Å3_per_atom": 21.43, "magnetic_order": "none", "dimensions_of_bonding": 3, "is_polar": false, "nearest_neighbours_Å": {"Cu–Si": 2.28, "Ca–Si": 3.23, "Sr–Si": 3.26}, "neighbours": {"Sr": "10 Si (6 at 3.26 and 4 at 3.27 Å) and 2 Cu at 3.27 Å", "Ca": "8 Si (4 at 3.23 and 4 at 3.24 Å) and 4 Cu at 3.25 Å", "Cu": "3 Si (1 at 2.28 and 2 at 2.31 Å), 4 Ca at 3.25 Å and 2 Sr at 3.27 Å", "Si1": "1 Cu at 2.28 Å, 2 Si at 2.37 Å, 4 Ca at 3.24 Å and 2 Sr at 3.26 Å", "Si2": "1 Cu at 2.31 Å, 2 Si at 2.37 and 2.39 Å, 2 Ca at 3.23 Å and 4 Sr (2 at 3.26 and 2 at 3.27 Å)"}, "lowest_mixture_of_other_formulas": [{"formula": "Ca2CuSi3", "space_group": "Fmmm", "share_of_atoms": 0.5, "formation_energy_eV_per_atom": -0.568, "structure_is_by_analogy": true}, {"formula": "Sr2CuSi3", "space_group": "Fmmm", "share_of_atoms": 0.5, "formation_energy_eV_per_atom": -0.549, "structure_is_from": "OQMD"}], "energy_above_that_mixture_meV_per_atom": 4}, "structure": {"cell": {"a": 8.13, "b": 9.037, "c": 14.002}, "sites": [["Sr", "8h", 0, 0.2467, 0], ["Ca", "8f", 0.25, 0.25, 0.25], ["Cu", "8i", 0, 0, 0.3329], ["Si", "8i", 0, 0, 0.17], ["Si", "16n", 0.2474, 0, 0.4147]], "relaxed_in": "r²SCAN", "before_relaxation": {"source": "a calculated one from the Open Quantum Materials Database", "space_group": "Fmmm", "cell": {"a": 8.158, "b": 8.992, "c": 14.069}, "sites": [["Sr", "8h", 0, 0.2465, 0], ["Ca", "8f", 0.25, 0.25, 0.25], ["Cu", "8i", 0, 0, 0.3324], ["Si", "8i", 0, 0, 0.169], ["Si", "16n", 0.2484, 0, 0.4149]]}}, "notes_on_the_results": {"notes": ["The relaxed crystal is itself among the listed phases, one from OQMD.", "No moments survive from a start with parallel spins.", "Its electrons could fill whole bands, but these overlap the next by at least 0.99 eV."]}, "run_times": {"relaxation_and_ground_state": ["The learned potential PET-MAD, first guess at the structure, which DFT may not use (12 atoms): 13 s on 4 vCPUs (Intel Xeon).", "r²SCAN single point, 3 runs (12 atoms): from 14 s (36 k-points, spin-polarised) to 25 s (147 k-points, spin-polarised, light settings) on 4 vCPUs (AMD EPYC), summing to 58 s.", "r²SCAN single point (12 atoms, 360 k-points): 13 s on 16 vCPUs (AMD EPYC).", "r²SCAN relaxation (12 atoms, 144 k-points, 5 steps): 11 s on 16 vCPUs (AMD EPYC).", "r²SCAN single point with band energies (12 atoms, 192 k-points, bands at 160 k-points): 20 s on 16 vCPUs (AMD EPYC).", "Together these used 16 vCPU-minutes."]}}